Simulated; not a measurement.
{"formula": "BiInSe3", "space_group": "R3m", "property": "point defect", "of": {"defect": "interstitial Se"}, "method": {"name": "r²SCAN+rVV10 supercell at one k-point, searched from several starting structures in PBEsol, corrected for its size, and set against HSE06's band edges", "program": "VASP 6.6.1, with our DFT code for the band edges and the permittivity, and pydefect 0.10.1 for the correction", "known_error": "This sort of defect wasn't checked systematically, but donors' levels deeper than 0.1 eV were 0.4 eV from measured ones on average, and anion vacancies' 0.6 eV; formation energies were 0.5 eV off for Schottky and Frenkel pairs, nearly all in halides, and a like calculation of neutral oxygen vacancies was 0.8 eV off."}, "notes": ["Charges from 0 to −2 were calculated, in a supercell of 50 atoms whose images lie 10.7 Å apart. There, at one mean-value k-point, away from Γ, VASP relaxed ten defect structures with PBEsol, and then, with r²SCAN+rVV10, the best at each charge that the defect held. A relaxation stops, often at its first step in the second functional, once it is predicted to gain under 4 meV more in the first or 8 meV in the second, and that gain is counted. One that runs out of steps may have up to 50 meV left. The size correction (after Kumagai and Oba) uses a static permittivity of 13 to 53 by axis.", "The remaining notes are on the crystal's structure and ground state.", "The ground state's two gaps alone don't show whether spin–orbit coupling has inverted the bands.", "Without spin–orbit coupling, the gap in r²SCAN+rVV10 of a compound of Pb, Bi or Po can be far wider than the real one, as it is in PbTe and Bi₂Te₃.", "With spin–orbit coupling a gap in r²SCAN+rVV10 is usually too narrow, unless the bands are inverted, so it needn't be nearer the real one than the gap without."], "caution": "Some of these results are doubtful; see the notes after them.", "values": {"host_band_gap_eV": 1.22, "stable_charges": [0, -2], "further_charges_may_be_stable": true, "transition_levels": [{"charges": "0/-2", "above_valence_band_eV": 1.19, "below_conduction_band_eV": 0.03}], "formation_energy_with_fermi_level_at_valence_band_top_eV": {"0": 1.64, "-2": 4.02}, "formation_energy_with_fermi_level_in_mid_gap_eV": 1.64, "growth_for_these_energies": {"favours_the_defect": "most", "chemical_potentials_from_elements_at_0_K_eV": {"Se": 0.0}, "in_equilibrium_with": ["elemental Se"]}, "opposite_growth": {"chemical_potentials_from_elements_at_0_K_eV": {"Se": -0.62}, "in_equilibrium_with": ["solid Bi₂Se₃ from the Materials Project", "solid BiIn₂Se₄ (structure by analogy)"], "adds_to_formation_energy_eV": 0.62}}, "structure": {"cell": {"a": 4.046, "c": 28.743}, "sites": [["Bi", "3a", 0, 0, 0], ["In", "3a", 0, 0, 0.2021], ["Se", "3a", 0, 0, 0.3886], ["Se", "3a", 0, 0, 0.5968], ["Se", "3a", 0, 0, 0.8232]], "relaxed_in": "r²SCAN+rVV10", "starting_structure": "a calculated one from the Materials Project"}, "ground_state": {"method": "r²SCAN+rVV10", "program": "our DFT code", "energy_above_hull_meV_per_atom": 4, "magnetic_order": "none"}, "notes_on_the_results": {"notes": ["Aligned by the mean electrostatic potential, HSE06's valence-band top lies 0.16 eV below r²SCAN+rVV10's, and its conduction-band bottom 0.03 eV above r²SCAN+rVV10's, whose gap is 1.03 eV with the supercell's settings. These values leave out spin–orbit coupling, which narrows the ground state's gap by 0.51 eV. Unless it is said below, a deep level stays put while those edges move, so its depth changes by that edge's shift.", "The level (0/−2) is where those two charges cross, but the charge −1 may be stable between them, since not every starting structure settled in the search for a distortion that traps its hole. The charge of 0 may not be stable at all, since the state at a charge of −1 may lie lower.", "At a charge of −2, it has 1 In at 2.58 Å, 3 Bi at 2.89 Å and 3 Se at 2.93 to 3.04 Å. At a charge of 0, it has 1 Se at 2.37 Å and 1 Bi at 2.72 Å, and one Se atom has moved 1.3 Å away from it.", "These energies put the crystal 4 meV per atom above its competing phases of other formulas, which is within the functional's error, so it is taken as level with them, which narrows the chemical potentials' range or fixes them.", "No run was made at a positive charge, since the search stops where PBEsol shows no level of the defect's own for more holes, so such a state isn't ruled out. Not every starting structure settled in the search for a distortion that traps a hole at a charge of −2, so a lower state at a charge of −1 may have been missed.", "These further numbers aren't settled. With a calculated band mass of 0.61 free-electron masses, a hydrogen-like model would bind the hole at a charge of −1 by roughly 0.031 eV.", "The level (0/−2) lies inside r²SCAN's own conduction band, and would leave the gap if it moved with that edge to HSE06's. The level (0/−2) lies so near the conduction-band bottom that the charge −2 may not be stable. Only its likeliest places were calculated, so a lower one may have been missed. Only the nearest neighbours are listed, so longer bonds may be left out."]}, "run_times": {"this_property": ["Our DFT code, r²SCAN single point, 2 runs (5 atoms): 8 s (100 k-points) and 16 s (392 k-points) on 4 vCPUs (AMD EPYC).", "Our DFT code, r²SCAN single point with band energies, 3 runs (5 atoms): from 7 s (144 k-points, bands at 4 k-points) to 13 s (100 k-points, bands at 33 k-points) on 4 vCPUs (AMD EPYC), summing to 32 s.", "Our DFT code, HSE06 single point with band energies (5 atoms, 121 k-points, bands at 7 k-points): 2.3 min on 16 vCPUs (AMD EPYC).", "Our DFT code, r²SCAN DFPT Γ-point phonons, permittivity and Born charges with their ground state (5 atoms, 200 k-points, further k-points of its own for the field's response): 36 s on 16 vCPUs (AMD EPYC).", "pydefect, finite-size charge corrections, 5 runs: 2 s each on 4 vCPUs (AMD EPYC), summing to 10 s.", "Its runs, timed or not, include those on the perfect crystal, and any on an element, but not those behind its hull of competing phases."]}}